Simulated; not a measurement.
{"formula": "La5YN6", "space_group": "C2/m", "property": "phonon spectrum", "method": {"name": "harmonic phonons by finite displacements in r²SCAN", "program": "Our DFT code for the forces and phonopy 4.13 for the interpolation, with our own scripts for the force constants and sums", "known_error": "In our tests of r²SCAN, 11 of 136 crystals with a measured structure had an imaginary mode, and in 7 crystals whose lowest mode was at 20i to 73i cm⁻¹, VASP's lay within 9 cm⁻¹ of it."}, "notes": ["The force constants are from frozen waves at 6 distinct wavevectors, on a superlattice that is at least 12 Å across.", "The LO–TO splitting is from Born charges and ε∞ found by perturbation theory in our DFT code with r²SCAN.", "The zone's boundary is listed only where a wave doubles the cell.", "The dispersion's lines are in the reciprocal axes of the conventional cell, and run from Γ up to the wave that doubles the primitive cell. A point with * is interpolated, which is least sure for the lowest branches, and can make a real mode imaginary. At ζ = 0 the longitudinal modes have their shift for that direction.", "A negative frequency is an imaginary one.", "Wavevectors q are in the reciprocal axes of the conventional cell. After ≡ comes the shortest equivalent one."], "caution": "Some of these results are doubtful; see the notes after them.", "structure": {"cell": {"a": 6.42, "b": 11.121, "c": 6.408, "beta": 109.45}, "sites": [["La", "2a", 0, 0, 0], ["La", "4g", 0, 0.3361, 0], ["La", "4h", 0, 0.1673, 0.5], ["Y", "2d", 0, 0.5, 0.5], ["N", "4i", 0.2609, 0, 0.7464], ["N", "8j", 0.2417, 0.3397, 0.7436]], "relaxed_in": "r²SCAN", "starting_structure": "a calculated one from the Alexandria database"}, "values": {"has_imaginary_modes": true, "most_imaginary_frequency_cm-1": -205, "most_imaginary_at": "Γ", "highest_frequency_cm-1": 503, "optical_frequencies_at_gamma_cm-1": [-205, -192, -182, 80, 83, 87, 99, 107, 108, 123, 125, 127, 136, 166, 167, 169, 172, 188, 216, 219, 223, 252, 253, 264, 266, 277, 293, 297, 386, 391, 396, 405, 496], "frequencies_at_zone_boundary_cm-1": {"q = (1, 0, 0) ≡ (0, 1, 0)": [-91, -21, 38, 52, 62, 68, 81, 82, 98, 104, 122, 122, 123, 129, 144, 145, 153, 153, 163, 170, 179, 186, 214, 220, 224, 237, 256, 264, 275, 293, 303, 392, 393, 465, 489, 501], "q = (1/2, 1/2, 1/2)": [-74, -33, 44, 62, 75, 76, 82, 88, 89, 97, 105, 110, 121, 136, 138, 153, 158, 159, 165, 173, 178, 193, 203, 209, 212, 227, 239, 265, 266, 276, 294, 408, 427, 448, 467, 498], "q = (1/2, 1/2, 0)": [41, 55, 67, 67, 87, 88, 101, 101, 109, 114, 118, 121, 140, 152, 153, 161, 164, 169, 173, 178, 188, 188, 210, 217, 217, 232, 248, 250, 280, 294, 394, 404, 407, 410, 465, 483], "q = (0, 0, 1/2)": [42, 43, 45, 50, 88, 98, 103, 103, 108, 116, 131, 131, 148, 154, 160, 160, 165, 168, 171, 172, 174, 179, 208, 211, 224, 246, 266, 276, 278, 297, 388, 392, 396, 404, 489, 493], "q = (1, 0, 1/2) ≡ (0, 1, 1/2)": [65, 72, 76, 79, 86, 86, 87, 96, 98, 98, 110, 119, 152, 155, 157, 158, 169, 172, 179, 181, 182, 196, 204, 212, 216, 222, 223, 248, 254, 292, 401, 406, 433, 434, 445, 448]}, "dispersion_cm-1": {"(ζ, 0, 0)": {"ζ = 0": [-192, -192, 0, 0, 0, 80, 83, 87, 98, 107, 107, 123, 125, 125, 136, 165, 167, 169, 172, 188, 215, 219, 223, 250, 253, 264, 266, 277, 283, 294, 386, 391, 396, 405, 441, 496], "ζ = 1/2*": [-12, 38, 82, 84, 86, 89, 93, 95, 98, 117, 121, 122, 140, 149, 158, 159, 162, 168, 168, 175, 193, 202, 203, 218, 219, 227, 231, 275, 277, 285, 392, 398, 406, 443, 445, 485], "ζ = 1": [-91, -21, 38, 52, 62, 68, 81, 82, 98, 104, 122, 122, 123, 129, 144, 145, 153, 153, 163, 170, 179, 186, 214, 220, 224, 237, 256, 264, 275, 293, 303, 392, 393, 465, 489, 501]}, "(0, ζ, 0)": {"ζ = 0": [-205, -182, 0, 0, 0, 80, 83, 87, 99, 107, 108, 122, 123, 127, 136, 166, 167, 169, 172, 188, 216, 219, 223, 252, 253, 258, 264, 277, 293, 297, 386, 387, 392, 396, 452, 496], "ζ = 1/2*": [-149, -121, 46, 56, 81, 82, 83, 89, 93, 101, 109, 110, 119, 126, 127, 133, 142, 162, 182, 200, 201, 219, 230, 236, 250, 250, 254, 267, 270, 295, 311, 334, 442, 461, 471, 483], "ζ = 1": [-91, -21, 38, 52, 62, 68, 81, 82, 98, 104, 122, 122, 123, 129, 144, 145, 153, 153, 163, 170, 179, 186, 214, 220, 224, 237, 256, 264, 275, 293, 303, 392, 393, 465, 489, 501]}, "(0, 0, ζ)": {"ζ = 0": [-192, -188, 0, 0, 0, 80, 83, 87, 99, 107, 107, 123, 125, 125, 136, 162, 167, 169, 172, 188, 215, 219, 223, 250, 253, 264, 266, 277, 283, 294, 386, 391, 396, 405, 441, 496], "ζ = 1/4*": [-135, -130, 48, 49, 75, 75, 82, 93, 93, 104, 108, 124, 127, 129, 131, 165, 166, 170, 171, 197, 198, 207, 222, 241, 244, 251, 259, 279, 288, 292, 386, 392, 401, 401, 461, 499], "ζ = 1/2": [42, 43, 45, 50, 88, 98, 103, 103, 108, 116, 131, 131, 148, 154, 160, 160, 165, 168, 171, 172, 174, 179, 208, 211, 224, 246, 266, 276, 278, 297, 388, 392, 396, 404, 489, 493]}}, "density_of_states": {"bin_width_cm-1": 40, "percent_of_modes": [1, 9, 20, 13, 14, 11, 9, 4, 2, 2, 3, 5, 3], "percent_imaginary": 2.8}, "mean_frequency_cm-1": null, "zero_point_energy_meV_per_atom": null, "vibrational_entropy_J_per_K_mol_atoms": null, "isochoric_heat_capacity_J_per_K_mol_atoms": null}, "ground_state": {"method": "r²SCAN", "program": "our DFT code", "energy_above_hull_meV_per_atom": 36, "magnetic_order": "none"}, "notes_on_the_results": {"notes": ["There are imaginary modes at 3 of the 6 wavevectors that were calculated. The lowest calculated mode is 205i cm⁻¹ at Γ. It has 91% of its kinetic energy on N. N moves furthest. So the crystal would distort at 0 K, unless zero-point motion prevents it. Heat can make such a structure stable, which harmonic phonons can't show.", "The optical frequencies at Γ are without the shift of the longitudinal modes, which takes none above the highest.", "The sums over the modes don't count as values, since they need every mode to be real. With every imaginary mode, which is 2.8% of all, taken as a real one of the same size, the sums over the zone give a mean frequency of 199 cm⁻¹, a zero-point energy of 37.0 meV per atom, and at 298 K an entropy of 31.8 and a heat capacity of 22.7 J/(K·mol of atoms).", "The remaining notes are on the crystal's structure and ground state.", "In r²SCAN, a gap as narrow as this crystal's is often half the real one, or less."]}, "run_times": {"this_property": ["Our DFT code, r²SCAN single point, 100 runs: from 14 s (12 atoms, 256 k-points) to 49 s (24 atoms, 128 k-points) on 16 vCPUs, summing to 55 min.", "Our DFT code, r²SCAN DFPT permittivity and Born charges with their ground state (12 atoms, 192 k-points, further k-points of its own for the field's response): 2.7 min on 16 vCPUs (AMD EPYC).", "phonopy, phonon spectrum and thermal properties from given force constants (12 atoms): 5 s on 4 vCPUs (AMD EPYC).", "phonopy, phonon density of states from given force constants (12 atoms): 3 s on 4 vCPUs (AMD EPYC).", "phonopy, phonon dispersion from given force constants (12 atoms): 1 s on 4 vCPUs (AMD EPYC).", "Together these used 15 vCPU-hours."]}}